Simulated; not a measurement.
{"material": "YGa₂ on AlGaSb₂(110)", "family": "metallic compounds on III–V and II–VI semiconductors", "design": {"semiconductor": "AlGaSb2", "face": "(110)", "contact": "YGa2"}, "name": "YGa₂ on AlGaSb₂(110)", "semiconductor": "AlGaSb2", "semiconductor_face": "(110)", "contact": "YGa2", "contact_structure": "relaxed from COD 1523117", "contact_space_group": "P6/mmm", "spin": "none, so any magnetic order is left out", "terminating_element": null, "segregated_element": null, "method": "Periodic cells of alternating semiconductor and contact, each with two interfaces and its own orientation of the contact, which takes the strain. The learned potential PET-MAD chose each cell's endings and arrangement. Our DFT code then relaxed all but the semiconductor's middle in r²SCAN (PAW, 480 eV). A barrier joins r²SCAN's Fermi level to the bulk's HSE06 band edges through the electrostatic potential in that middle, with spin–orbit coupling in the valence edge. It and the interface energy are means of the cell's two interfaces. The interface energy is against the bulk semiconductor and the strained contact, whose strain energy is the learned potential's, at the chemical potentials given, which are in the middle of any range that is left free, and against the pure element for any added atoms. That with no reservoir has each cell at the potentials that favour it least, of those that the two crystals allow with the difference between the two mixed elements held as given. A relaxation has settled once its forces are under 0.12 eV/Å and the next step promises under 0.03 eV, or once they are under 0.35 eV/Å and two steps have gained under 0.03 eV.", "check_against_measurements": {"summary": "This method failed its comparison with measurements on such contacts. Against 47 published barriers of cleanly laid contacts on III–V crystals, nearly all pure metals and two on an antimony-covered face, it was 0.30 eV off (root mean square), and 0.19 eV too low on average. The difference between two contacts on one crystal was 0.22 eV off, which is worse than the 0.17 eV of predicting none, though the difference between two semiconductors under one metal did beat that. These compounds, the ordered alloys and interface energies are unchecked. So these values are this method's, and aren't known to be a real contact's.", "properties": {}}, "notes": ["every interface is clean and at 0 K; the search lets the outer 3 to 4 Å of each crystal mix, which for a reactive metal can take up most or all of the contact, as that may be only 11 Å thick", "the search is short and can miss the lowest arrangement, and the barriers have no image lowering or band bending", "the k-mesh is shifted to leave out the zone's centre, so states at a band's very edge aren't sampled; a negative barrier means that the Fermi level lies in the band, and its size is rough", "VASP supplied the band edges' small steps from the k-mesh to the true extrema, and the spin–orbit shift", "the two mixed elements' chemical potentials differ as the energies of formation of AlSb and GaSb do, or as nearly as the contact allows", "AlGaSb₂ is an ordered crystal, which stands for the alloy with equal parts", "a parent compound's calculated gap is 0.2 to 0.4 eV too narrow, so this crystal's is probably narrower than the real alloy's"], "electron_barrier_eV": 0.47, "hole_barrier_eV": 0.37, "hse06_band_gap_eV": 0.85, "interface_energy_J_per_m2": 0.61, "interface_energy_with_no_reservoir_J_per_m2": 0.74, "values_are": "means over the cells", "cells_without_a_result": 0, "barrier_standard_error_eV": 0.09, "barrier_standard_error_is": "from the difference between a cell's two interfaces", "chemical_potentials_against_the_elements_eV": {"Al": -0.3, "Ga": -0.23, "Sb": -0.23, "Y": -1.9}, "cells": [{"contact_face": "(10-10)", "contact_strains_percent": [4.4, -0.9], "area_angstrom2": 107.2, "formula": "Al24Ga68Sb51Y30", "electron_barrier_eV": 0.56, "hole_barrier_eV": 0.29, "interface_energy_J_per_m2": 0.52, "rough_electron_barriers_at_the_semiconductors_upper_and_lower_faces_from_the_field_in_its_middle_eV": [0.64, 0.47], "k_mesh": [4, 2, 1], "largest_force_eV_per_angstrom": 0.056, "relaxation_settled": true, "thickest_mixed_layer_angstrom": 0.0, "contact_atoms": 78, "contact_atoms_over_3.6_angstrom_from_the_semiconductors": 58, "structure_from_the_learned_potential": {"lattice_angstrom": [[8.716, 0.0, 0.0], [0.0, 12.304, 0.0], [4.358, -3.399, 42.075]], "species": ["Ga", "Ga", "Ga", "Ga", "Ga", "Ga", "Ga", "Ga", "Ga", "Ga", "Ga", "Ga", "Y", "Y", "Y", "Y", "Y", "Y", "Sb", "Sb", "Sb", "Sb", "Sb", "Sb", "Al", "Al", "Sb", "Sb", "Al", "Al", "Ga", "Ga", "Sb", "Sb", "Sb", "Sb", "Ga", "Ga", "Sb", "Al", "Sb", "Al", "Sb", "Al", "Sb", "Al", "Ga", "Sb", "Ga", "Sb", "Ga", "Sb", "Ga", "Sb", "Sb", "Al", "Sb", "Al", "Sb", "Al", "Sb", "Al", "Ga", "Sb", "Ga", "Sb", "Ga", "Sb", "Ga", "Sb", "Sb", "Al", "Sb", "Al", "Sb", "Al", "Sb", "Al", "Ga", "Sb", "Ga", "Sb", "Ga", "Sb", "Ga", "Sb", "Al", "Al", "Sb", "Sb", "Al", "Sb", "Sb", "Al", "Sb", "Ga", "Ga", "Sb", "Sb", "Sb", "Ga", "Ga", "Al", "Al", "Al", "Sb", "Sb", "Sb", "Sb", "Al", "Sb", "Sb", "Sb", "Y", "Y", "Y", "Y", "Y", "Y", "Ga", "Ga", "Ga", "Ga", "Ga", "Ga", "Ga", "Ga", "Ga", "Ga", "Ga", "Ga", "Y", "Y", "Y", "Y", "Y", "Y", "Ga", "Ga", "Ga", "Ga", "Ga", "Ga", "Ga", "Ga", "Ga", "Ga", "Ga", "Ga", "Y", "Y", "Y", "Y", "Y", "Y", "Ga", "Ga", "Ga", "Ga", "Ga", "Ga", "Ga", "Ga", "Ga", "Ga", "Ga", "Ga", "Y", "Y", "Y", "Y", "Y", "Y"], "cartesian_positions_angstrom": [[4.363, 10.838, -15.354], [0.005, 10.838, -15.354], [4.364, 2.509, -15.264], [0.003, 2.509, -15.264], [0.004, 6.683, -15.261], [4.362, 6.684, -15.262], [2.182, 7.336, -14.234], [6.541, 7.335, -14.234], [6.543, 3.115, -14.147], [2.184, 3.114, -14.149], [6.54, 10.863, -14.015], [2.182, 10.863, -14.014], [4.36, 0.481, -12.974], [8.719, 0.481, -12.974], [4.361, 8.953, -12.874], [0.002, 8.953, -12.874], [8.721, 4.811, -12.722], [4.361, 4.811, -12.722], [6.536, 2.142, -11.697], [2.178, 2.143, -11.698], [2.182, 6.949, -11.616], [6.54, 6.949, -11.616], [4.361, 10.836, -10.23], [8.72, 10.837, -10.23], [2.182, 9.217, -9.964], [6.54, 9.217, -9.965], [8.72, 4.726, -9.582], [4.362, 4.726, -9.582], [2.182, 3.304, -9.34], [6.54, 3.304, -9.341], [0.003, 12.168, -7.742], [4.361, 12.168, -7.742], [2.181, 7.814, -7.657], [6.539, 7.815, -7.657], [6.541, 1.383, -7.574], [2.183, 1.383, -7.574], [8.718, 6.305, -7.539], [4.359, 6.305, -7.539], [8.716, 10.772, -5.448], [6.537, 9.228, -5.448], [8.716, 4.62, -5.448], [6.537, 3.076, -5.448], [4.358, 10.772, -5.448], [2.179, 9.228, -5.448], [4.358, 4.62, -5.448], [2.179, 3.076, -5.448], [8.716, 0.0, -3.269], [6.537, 7.684, -3.269], [8.716, 6.152, -3.269], [6.537, 1.532, -3.269], [4.358, 0.0, -3.269], [2.179, 7.684, -3.269], [4.358, 6.152, -3.269], [2.179, 1.532, -3.269], [8.716, 10.772, -1.09], [6.537, 9.228, -1.09], [8.716, 4.62, -1.09], [6.537, 3.076, -1.09], [4.358, 10.772, -1.09], [2.179, 9.228, -1.09], [4.358, 4.62, -1.09], [2.179, 3.076, -1.09], [8.716, 0.0, 1.09], [6.537, 7.684, 1.09], [8.716, 6.152, 1.09], [6.537, 1.532, 1.09], [4.358, 0.0, 1.09], [2.179, 7.684, 1.09], [4.358, 6.152, 1.09], [2.179, 1.532, 1.09], [8.716, 10.772, 3.269], [6.537, 9.228, 3.269], [8.716, 4.62, 3.269], [6.537, 3.076, 3.269], [4.358, 10.772, 3.269], [2.179, 9.228, 3.269], [4.358, 4.62, 3.269], [2.179, 3.076, 3.269], [8.716, 0.0, 5.448], [6.537, 7.684, 5.448], [8.716, 6.152, 5.448], [6.537, 1.532, 5.448], [4.358, 0.0, 5.448], [2.179, 7.684, 5.448], [4.358, 6.152, 5.448], [2.179, 1.532, 5.448], [6.532, 3.133, 7.582], [2.174, 3.131, 7.598], [8.704, 10.714, 7.614], [4.364, 10.714, 7.615], [2.175, 9.203, 7.619], [8.714, 4.677, 7.663], [4.353, 4.677, 7.664], [6.533, 9.163, 7.659], [6.534, 1.478, 9.658], [0.037, 0.029, 9.716], [4.312, 0.03, 9.717], [2.175, 1.568, 9.745], [2.176, 7.757, 9.849], [6.534, 7.718, 9.914], [0.032, 6.145, 9.941], [4.319, 6.146, 9.942], [6.531, 3.18, 11.657], [2.173, 9.549, 11.87], [6.531, 9.579, 11.923], [0.086, 4.463, 12.028], [4.262, 4.463, 12.03], [0.022, 11.168, 12.162], [4.325, 11.168, 12.163], [2.174, 2.686, 12.196], [2.174, 7.454, 13.592], [6.532, 7.44, 13.596], [6.531, 1.789, 13.965], [3.808, 1.229, 14.655], [0.537, 1.23, 14.66], [8.685, 9.555, 14.811], [4.382, 9.555, 14.812], [0.009, 5.601, 14.9], [4.347, 5.602, 14.901], [6.535, 11.522, 15.616], [2.178, 3.581, 15.785], [2.175, 11.398, 15.935], [6.537, 3.66, 15.909], [2.177, 7.91, 16.172], [6.535, 7.877, 16.188], [4.408, 11.761, 17.111], [8.658, 11.756, 17.113], [4.321, 3.266, 17.11], [0.032, 3.262, 17.112], [8.717, 7.441, 17.26], [4.351, 7.442, 17.26], [2.183, 9.676, 18.523], [6.54, 9.691, 18.492], [2.18, 1.394, 18.316], [6.539, 1.402, 18.351], [2.179, 5.465, 18.377], [6.537, 5.448, 18.349], [-0.001, 7.704, 19.645], [4.364, 7.702, 19.645], [-0.008, 11.67, 19.581], [4.368, 11.67, 19.579], [0.003, 3.48, 19.562], [4.354, 3.478, 19.561], [2.18, 7.476, 20.755], [6.539, 7.473, 20.751], [2.18, 11.796, 20.779], [6.537, 11.789, 20.798], [2.178, 3.406, 20.751], [6.536, 3.407, 20.747], [4.366, 9.665, 21.982], [0.0, 9.665, 21.983], [4.36, 1.426, 21.997], [0.005, 1.426, 21.996], [4.362, 5.502, 21.945], [0.003, 5.502, 21.945], [2.181, 7.617, 23.149], [6.54, 7.614, 23.147], [2.182, 11.583, 23.21], [6.54, 11.59, 23.221], [2.182, 3.396, 23.178], [6.54, 3.399, 23.177], [4.36, 7.602, 24.304], [8.717, 7.601, 24.304], [4.359, 11.815, 24.396], [8.721, 11.815, 24.395], [4.361, 3.585, 24.369], [8.719, 3.585, 24.368], [6.542, 9.592, 25.587], [2.184, 9.592, 25.587], [6.543, 1.452, 25.56], [2.184, 1.451, 25.558], [6.544, 5.554, 25.416], [2.186, 5.555, 25.416]]}, "structure_relaxed_in_r2scan": {"lattice_angstrom": [[8.716, 0.0, 0.0], [0.0, 12.304, 0.0], [4.352, -3.412, 42.144]], "species": ["Ga", "Ga", "Ga", "Ga", "Ga", "Ga", "Ga", "Ga", "Ga", "Ga", "Ga", "Ga", "Y", "Y", "Y", "Y", "Y", "Y", "Sb", "Sb", "Sb", "Sb", "Sb", "Sb", "Al", "Al", "Sb", "Sb", "Al", "Al", "Ga", "Ga", "Sb", "Sb", "Sb", "Sb", "Ga", "Ga", "Sb", "Al", "Sb", "Al", "Sb", "Al", "Sb", "Al", "Ga", "Sb", "Ga", "Sb", "Ga", "Sb", "Ga", "Sb", "Sb", "Al", "Sb", "Al", "Sb", "Al", "Sb", "Al", "Ga", "Sb", "Ga", "Sb", "Ga", "Sb", "Ga", "Sb", "Sb", "Al", "Sb", "Al", "Sb", "Al", "Sb", "Al", "Ga", "Sb", "Ga", "Sb", "Ga", "Sb", "Ga", "Sb", "Al", "Al", "Sb", "Sb", "Al", "Sb", "Sb", "Al", "Sb", "Ga", "Ga", "Sb", "Sb", "Sb", "Ga", "Ga", "Al", "Al", "Al", "Sb", "Sb", "Sb", "Sb", "Al", "Sb", "Sb", "Sb", "Y", "Y", "Y", "Y", "Y", "Y", "Ga", "Ga", "Ga", "Ga", "Ga", "Ga", "Ga", "Ga", "Ga", "Ga", "Ga", "Ga", "Y", "Y", "Y", "Y", "Y", "Y", "Ga", "Ga", "Ga", "Ga", "Ga", "Ga", "Ga", "Ga", "Ga", "Ga", "Ga", "Ga", "Y", "Y", "Y", "Y", "Y", "Y", "Ga", "Ga", "Ga", "Ga", "Ga", "Ga", "Ga", "Ga", "Ga", "Ga", "Ga", "Ga", "Y", "Y", "Y", "Y", "Y", "Y"], "cartesian_positions_angstrom": [[4.362, 10.937, -15.368], [0.01, 10.938, -15.368], [4.368, 2.51, -15.277], [0.006, 2.51, -15.277], [0.007, 6.735, -15.298], [4.365, 6.735, -15.298], [2.186, 7.333, -14.258], [6.544, 7.32, -14.255], [6.545, 3.118, -14.168], [2.187, 3.118, -14.171], [6.544, 10.798, -14.037], [2.186, 10.786, -14.03], [4.367, 0.46, -12.966], [8.721, 0.46, -12.966], [4.367, 8.972, -12.891], [0.006, 8.972, -12.892], [8.722, 4.834, -12.743], [4.367, 4.834, -12.743], [6.543, 2.121, -11.719], [2.185, 2.119, -11.723], [2.186, 6.95, -11.629], [6.544, 6.95, -11.624], [4.365, 10.817, -10.205], [8.722, 10.817, -10.204], [2.185, 9.196, -9.95], [6.544, 9.197, -9.948], [8.724, 4.716, -9.597], [4.363, 4.716, -9.597], [2.185, 3.29, -9.363], [6.543, 3.292, -9.362], [0.003, 12.161, -7.732], [4.362, 12.16, -7.732], [2.182, 7.795, -7.65], [6.54, 7.794, -7.65], [6.541, 1.38, -7.574], [2.183, 1.379, -7.574], [8.72, 6.288, -7.541], [4.361, 6.288, -7.541], [8.716, 10.772, -5.448], [6.537, 9.228, -5.448], [8.716, 4.62, -5.448], [6.537, 3.076, -5.448], [4.358, 10.772, -5.448], [2.179, 9.228, -5.448], [4.358, 4.62, -5.448], [2.179, 3.076, -5.448], [8.716, 0.0, -3.269], [6.537, 7.684, -3.269], [8.716, 6.152, -3.269], [6.537, 1.532, -3.269], [4.358, 0.0, -3.269], [2.179, 7.684, -3.269], [4.358, 6.152, -3.269], [2.179, 1.532, -3.269], [8.716, 10.772, -1.09], [6.537, 9.228, -1.09], [8.716, 4.62, -1.09], [6.537, 3.076, -1.09], [4.358, 10.772, -1.09], [2.179, 9.228, -1.09], [4.358, 4.62, -1.09], [2.179, 3.076, -1.09], [8.716, 0.0, 1.09], [6.537, 7.684, 1.09], [8.716, 6.152, 1.09], [6.537, 1.532, 1.09], [4.358, 0.0, 1.09], [2.179, 7.684, 1.09], [4.358, 6.152, 1.09], [2.179, 1.532, 1.09], [8.716, 10.772, 3.269], [6.537, 9.228, 3.269], [8.716, 4.62, 3.269], [6.537, 3.076, 3.269], [4.358, 10.772, 3.269], [2.179, 9.228, 3.269], [4.358, 4.62, 3.269], [2.179, 3.076, 3.269], [8.716, 0.0, 5.448], [6.537, 7.684, 5.448], [8.716, 6.152, 5.448], [6.537, 1.532, 5.448], [4.358, 0.0, 5.448], [2.179, 7.684, 5.448], [4.358, 6.152, 5.448], [2.179, 1.532, 5.448], [6.536, 3.119, 7.598], [2.177, 3.12, 7.607], [8.705, 10.718, 7.6], [4.366, 10.718, 7.6], [2.177, 9.21, 7.612], [8.716, 4.676, 7.66], [4.356, 4.676, 7.66], [6.535, 9.169, 7.65], [6.534, 1.467, 9.69], [0.039, 0.026, 9.691], [4.313, 0.026, 9.69], [2.176, 1.556, 9.749], [2.176, 7.754, 9.838], [6.535, 7.727, 9.907], [0.028, 6.15, 9.921], [4.324, 6.149, 9.921], [6.534, 3.15, 11.709], [2.176, 9.54, 11.861], [6.534, 9.576, 11.932], [0.097, 4.453, 11.993], [4.254, 4.453, 11.993], [0.03, 11.164, 12.139], [4.322, 11.164, 12.139], [2.175, 2.674, 12.196], [2.177, 7.446, 13.574], [6.535, 7.429, 13.59], [6.535, 1.803, 14.077], [3.774, 1.216, 14.616], [0.579, 1.216, 14.619], [8.691, 9.553, 14.796], [4.38, 9.553, 14.796], [0.016, 5.59, 14.862], [4.34, 5.589, 14.862], [6.535, 11.519, 15.622], [2.178, 3.566, 15.8], [2.178, 11.387, 15.959], [6.536, 3.733, 15.92], [2.178, 7.906, 16.163], [6.536, 7.886, 16.185], [4.395, 11.766, 17.11], [8.677, 11.764, 17.111], [4.324, 3.326, 17.109], [0.033, 3.328, 17.11], [8.722, 7.421, 17.255], [4.352, 7.422, 17.255], [2.178, 9.663, 18.515], [6.537, 9.688, 18.51], [2.178, 1.412, 18.31], [6.538, 1.411, 18.31], [2.18, 5.486, 18.384], [6.537, 5.49, 18.362], [-0.001, 7.739, 19.637], [4.359, 7.739, 19.637], [-0.009, 11.726, 19.578], [4.368, 11.726, 19.578], [0.0, 3.487, 19.561], [4.358, 3.487, 19.56], [2.179, 7.452, 20.772], [6.537, 7.469, 20.768], [2.18, 11.736, 20.787], [6.538, 11.74, 20.8], [2.18, 3.408, 20.764], [6.538, 3.42, 20.761], [4.358, 9.654, 22.002], [0.001, 9.654, 22.002], [4.365, 1.431, 21.997], [-0.005, 1.431, 21.997], [4.354, 5.522, 21.982], [0.005, 5.522, 21.982], [2.18, 7.586, 23.179], [6.538, 7.583, 23.17], [2.18, 11.608, 23.223], [6.538, 11.606, 23.235], [2.18, 3.392, 23.197], [6.538, 3.376, 23.193], [4.359, 7.597, 24.353], [8.719, 7.598, 24.353], [4.357, 11.779, 24.442], [8.72, 11.779, 24.442], [4.358, 3.597, 24.4], [8.719, 3.597, 24.4], [6.539, 9.595, 25.591], [2.18, 9.604, 25.589], [6.538, 1.461, 25.599], [2.18, 1.461, 25.597], [6.538, 5.546, 25.446], [2.18, 5.55, 25.459]]}}, {"contact_face": "(10-10)", "contact_strains_percent": [5.3, -1.8], "area_angstrom2": 107.2, "formula": "Al24Ga74Sb52Y24", "electron_barrier_eV": 0.43, "hole_barrier_eV": 0.42, "interface_energy_J_per_m2": 0.67, "rough_electron_barriers_at_the_semiconductors_upper_and_lower_faces_from_the_field_in_its_middle_eV": [0.62, 0.24], "k_mesh": [4, 2, 1], "largest_force_eV_per_angstrom": 0.083, "relaxation_settled": true, "thickest_mixed_layer_angstrom": 0.0, "contact_atoms": 69, "contact_atoms_over_3.6_angstrom_from_the_semiconductors": 46, "structure_from_the_learned_potential": {"lattice_angstrom": [[8.716, 0.0, 0.0], [0.0, 12.304, 0.0], [-0.234, 2.271, 42.164]], "species": ["Ga", "Ga", "Ga", "Ga", "Ga", "Ga", "Y", "Y", "Y", "Y", "Y", "Y", "Ga", "Ga", "Ga", "Ga", "Ga", "Ga", "Sb", "Sb", "Ga", "Ga", "Ga", "Ga", "Sb", "Sb", "Al", "Al", "Sb", "Sb", "Al", "Al", "Sb", "Sb", "Sb", "Sb", "Ga", "Ga", "Ga", "Ga", "Sb", "Sb", "Sb", "Al", "Sb", "Al", "Sb", "Al", "Sb", "Al", "Ga", "Sb", "Ga", "Sb", "Ga", "Sb", "Ga", "Sb", "Sb", "Al", "Sb", "Al", "Sb", "Al", "Sb", "Al", "Ga", "Sb", "Ga", "Sb", "Ga", "Sb", "Ga", "Sb", "Sb", "Al", "Sb", "Al", "Sb", "Al", "Sb", "Al", "Ga", "Sb", "Ga", "Sb", "Ga", "Sb", "Ga", "Sb", "Sb", "Al", "Sb", "Al", "Al", "Al", "Sb", "Sb", "Sb", "Sb", "Ga", "Ga", "Ga", "Ga", "Sb", "Sb", "Sb", "Sb", "Al", "Al", "Al", "Al", "Sb", "Sb", "Ga", "Ga", "Ga", "Ga", "Sb", "Sb", "Ga", "Ga", "Ga", "Ga", "Sb", "Sb", "Y", "Y", "Y", "Y", "Y", "Y", "Ga", "Ga", "Ga", "Ga", "Ga", "Ga", "Ga", "Ga", "Ga", "Ga", "Ga", "Ga", "Y", "Y", "Y", "Y", "Y", "Y", "Ga", "Ga", "Ga", "Ga", "Ga", "Ga", "Ga", "Ga", "Ga", "Ga", "Ga", "Ga", "Y", "Y", "Y", "Y", "Y", "Y", "Ga", "Ga", "Ga", "Ga", "Ga", "Ga"], "cartesian_positions_angstrom": [[1.726, 2.003, -15.891], [6.084, 2.004, -15.888], [6.194, 10.228, -15.774], [1.836, 10.228, -15.774], [6.165, 6.1, -15.759], [1.807, 6.099, -15.758], [8.196, 12.309, -14.895], [3.837, 12.309, -14.895], [3.802, 4.06, -14.881], [8.158, 4.06, -14.88], [8.34, 8.165, -14.696], [3.982, 8.165, -14.694], [1.502, 2.53, -13.466], [5.861, 2.535, -13.462], [5.968, 5.373, -13.34], [1.61, 5.36, -13.34], [6.044, 10.648, -13.325], [1.687, 10.643, -13.324], [6.303, 8.117, -12.234], [1.941, 8.111, -12.231], [3.803, 5.84, -12.166], [8.167, 5.842, -12.165], [8.223, 11.294, -12.154], [3.864, 11.296, -12.154], [3.618, 1.783, -12.054], [7.977, 1.782, -12.053], [6.794, 3.156, -9.87], [2.436, 3.157, -9.869], [4.547, 4.745, -9.816], [0.189, 4.745, -9.815], [2.034, 9.134, -9.737], [6.393, 9.134, -9.737], [4.212, 10.643, -9.646], [8.57, 10.643, -9.645], [6.51, 1.587, -7.702], [2.152, 1.587, -7.702], [4.315, 0.052, -7.605], [8.673, 0.052, -7.605], [4.391, 6.159, -7.577], [0.033, 6.159, -7.576], [2.195, 7.638, -7.582], [6.554, 7.638, -7.582], [8.716, 10.772, -5.448], [6.537, 9.228, -5.448], [8.716, 4.62, -5.448], [6.537, 3.076, -5.448], [4.358, 10.772, -5.448], [2.179, 9.228, -5.448], [4.358, 4.62, -5.448], [2.179, 3.076, -5.448], [8.716, 0.0, -3.269], [6.537, 7.684, -3.269], [8.716, 6.152, -3.269], [6.537, 1.532, -3.269], [4.358, 0.0, -3.269], [2.179, 7.684, -3.269], [4.358, 6.152, -3.269], [2.179, 1.532, -3.269], [8.716, 10.772, -1.09], [6.537, 9.228, -1.09], [8.716, 4.62, -1.09], [6.537, 3.076, -1.09], [4.358, 10.772, -1.09], [2.179, 9.228, -1.09], [4.358, 4.62, -1.09], [2.179, 3.076, -1.09], [8.716, 0.0, 1.09], [6.537, 7.684, 1.09], [8.716, 6.152, 1.09], [6.537, 1.532, 1.09], [4.358, 0.0, 1.09], [2.179, 7.684, 1.09], [4.358, 6.152, 1.09], [2.179, 1.532, 1.09], [8.716, 10.772, 3.269], [6.537, 9.228, 3.269], [8.716, 4.62, 3.269], [6.537, 3.076, 3.269], [4.358, 10.772, 3.269], [2.179, 9.228, 3.269], [4.358, 4.62, 3.269], [2.179, 3.076, 3.269], [8.716, 0.0, 5.448], [6.537, 7.684, 5.448], [8.716, 6.152, 5.448], [6.537, 1.532, 5.448], [4.358, 0.0, 5.448], [2.179, 7.684, 5.448], [4.358, 6.152, 5.448], [2.179, 1.532, 5.448], [8.689, 4.59, 7.62], [6.505, 3.073, 7.618], [4.33, 4.59, 7.62], [2.147, 3.072, 7.618], [2.204, 9.226, 7.63], [6.561, 9.226, 7.63], [0.021, 10.785, 7.639], [4.379, 10.785, 7.639], [6.573, 7.574, 9.73], [2.215, 7.574, 9.731], [8.645, 0.101, 9.765], [4.288, 0.101, 9.766], [0.059, 6.06, 9.845], [4.417, 6.059, 9.845], [6.49, 1.634, 9.862], [2.132, 1.633, 9.862], [8.494, 10.655, 11.754], [4.136, 10.655, 11.754], [6.314, 9.15, 11.82], [1.956, 9.15, 11.82], [6.832, 3.104, 12.107], [2.474, 3.104, 12.106], [0.233, 4.72, 12.156], [4.591, 4.72, 12.156], [3.323, 1.564, 13.984], [7.681, 1.564, 13.984], [3.781, 11.373, 14.232], [8.14, 11.373, 14.232], [6.091, 8.001, 14.228], [1.733, 8.0, 14.228], [8.402, 6.144, 14.551], [4.044, 6.144, 14.551], [5.921, 10.563, 15.329], [1.563, 10.563, 15.329], [1.279, 2.54, 15.455], [5.637, 2.54, 15.455], [3.69, 8.36, 16.703], [8.048, 8.36, 16.703], [7.953, 0.22, 16.86], [3.595, 0.22, 16.86], [7.928, 4.314, 16.931], [3.57, 4.314, 16.931], [5.77, 6.344, 17.637], [1.412, 6.344, 17.637], [1.375, 10.416, 17.814], [5.733, 10.416, 17.814], [5.662, 2.234, 18.075], [1.304, 2.234, 18.075], [1.502, 4.401, 19.15], [1.565, 0.107, 19.16], [1.568, 8.34, 19.058], [5.86, 4.401, 19.15], [5.924, 0.107, 19.16], [5.926, 8.34, 19.058], [7.993, 6.362, 20.289], [7.946, 2.25, 20.329], [7.985, 10.41, 20.284], [3.634, 6.362, 20.289], [3.588, 2.25, 20.329], [3.627, 10.41, 20.284], [1.243, 4.3, 21.532], [1.21, 0.157, 21.539], [1.277, 8.406, 21.474], [5.601, 4.3, 21.532], [5.568, 0.158, 21.538], [5.635, 8.406, 21.474], [1.63, 6.363, 22.676], [1.623, 2.227, 22.679], [1.644, 10.427, 22.742], [5.988, 6.364, 22.676], [5.981, 2.228, 22.679], [6.002, 10.427, 22.742], [7.982, 8.39, 23.926], [7.956, 4.298, 23.905], [7.973, 0.166, 23.951], [3.624, 8.389, 23.926], [3.598, 4.298, 23.905], [3.615, 0.166, 23.951], [1.287, 6.368, 25.042], [1.286, 2.193, 25.049], [1.332, 10.423, 25.154], [5.646, 6.368, 25.042], [5.645, 2.194, 25.049], [5.689, 10.424, 25.153]]}, "structure_relaxed_in_r2scan": {"lattice_angstrom": [[8.716, 0.0, 0.0], [0.0, 12.304, 0.0], [-0.2, 2.315, 42.289]], "species": ["Ga", "Ga", "Ga", "Ga", "Ga", "Ga", "Y", "Y", "Y", "Y", "Y", "Y", "Ga", "Ga", "Ga", "Ga", "Ga", "Ga", "Sb", "Sb", "Ga", "Ga", "Ga", "Ga", "Sb", "Sb", "Al", "Al", "Sb", "Sb", "Al", "Al", "Sb", "Sb", "Sb", "Sb", "Ga", "Ga", "Ga", "Ga", "Sb", "Sb", "Sb", "Al", "Sb", "Al", "Sb", "Al", "Sb", "Al", "Ga", "Sb", "Ga", "Sb", "Ga", "Sb", "Ga", "Sb", "Sb", "Al", "Sb", "Al", "Sb", "Al", "Sb", "Al", "Ga", "Sb", "Ga", "Sb", "Ga", "Sb", "Ga", "Sb", "Sb", "Al", "Sb", "Al", "Sb", "Al", "Sb", "Al", "Ga", "Sb", "Ga", "Sb", "Ga", "Sb", "Ga", "Sb", "Sb", "Al", "Sb", "Al", "Al", "Al", "Sb", "Sb", "Sb", "Sb", "Ga", "Ga", "Ga", "Ga", "Sb", "Sb", "Sb", "Sb", "Al", "Al", "Al", "Al", "Sb", "Sb", "Ga", "Ga", "Ga", "Ga", "Sb", "Sb", "Ga", "Ga", "Ga", "Ga", "Sb", "Sb", "Y", "Y", "Y", "Y", "Y", "Y", "Ga", "Ga", "Ga", "Ga", "Ga", "Ga", "Ga", "Ga", "Ga", "Ga", "Ga", "Ga", "Y", "Y", "Y", "Y", "Y", "Y", "Ga", "Ga", "Ga", "Ga", "Ga", "Ga", "Ga", "Ga", "Ga", "Ga", "Ga", "Ga", "Y", "Y", "Y", "Y", "Y", "Y", "Ga", "Ga", "Ga", "Ga", "Ga", "Ga"], "cartesian_positions_angstrom": [[1.601, 1.95, -15.874], [5.959, 1.951, -15.872], [6.021, 10.184, -15.749], [1.663, 10.183, -15.749], [6.033, 6.052, -15.733], [1.675, 6.052, -15.731], [8.185, 12.284, -14.888], [3.826, 12.284, -14.888], [3.798, 4.008, -14.885], [8.154, 4.009, -14.884], [8.328, 8.108, -14.633], [3.97, 8.108, -14.631], [1.507, 2.502, -13.428], [5.866, 2.507, -13.425], [5.978, 5.272, -13.306], [1.62, 5.261, -13.305], [6.085, 10.616, -13.303], [1.728, 10.612, -13.302], [6.278, 8.111, -12.21], [1.918, 8.105, -12.207], [3.81, 5.828, -12.197], [8.173, 5.829, -12.196], [8.277, 11.303, -12.164], [3.919, 11.305, -12.164], [3.614, 1.771, -12.023], [7.972, 1.77, -12.022], [6.796, 3.158, -9.86], [2.438, 3.158, -9.859], [4.538, 4.756, -9.83], [0.179, 4.756, -9.83], [2.021, 9.123, -9.735], [6.379, 9.123, -9.735], [4.199, 10.635, -9.65], [8.558, 10.635, -9.65], [6.502, 1.574, -7.697], [2.144, 1.574, -7.697], [4.308, 0.039, -7.618], [8.666, 0.039, -7.618], [4.387, 6.151, -7.58], [0.028, 6.151, -7.58], [2.191, 7.63, -7.572], [6.549, 7.63, -7.572], [8.716, 10.772, -5.448], [6.537, 9.228, -5.448], [8.716, 4.62, -5.448], [6.537, 3.076, -5.448], [4.358, 10.772, -5.448], [2.179, 9.228, -5.448], [4.358, 4.62, -5.448], [2.179, 3.076, -5.448], [8.716, 0.0, -3.269], [6.537, 7.684, -3.269], [8.716, 6.152, -3.269], [6.537, 1.532, -3.269], [4.358, 0.0, -3.269], [2.179, 7.684, -3.269], [4.358, 6.152, -3.269], [2.179, 1.532, -3.269], [8.716, 10.772, -1.09], [6.537, 9.228, -1.09], [8.716, 4.62, -1.09], [6.537, 3.076, -1.09], [4.358, 10.772, -1.09], [2.179, 9.228, -1.09], [4.358, 4.62, -1.09], [2.179, 3.076, -1.09], [8.716, 0.0, 1.09], [6.537, 7.684, 1.09], [8.716, 6.152, 1.09], [6.537, 1.532, 1.09], [4.358, 0.0, 1.09], [2.179, 7.684, 1.09], [4.358, 6.152, 1.09], [2.179, 1.532, 1.09], [8.716, 10.772, 3.269], [6.537, 9.228, 3.269], [8.716, 4.62, 3.269], [6.537, 3.076, 3.269], [4.358, 10.772, 3.269], [2.179, 9.228, 3.269], [4.358, 4.62, 3.269], [2.179, 3.076, 3.269], [8.716, 0.0, 5.448], [6.537, 7.684, 5.448], [8.716, 6.152, 5.448], [6.537, 1.532, 5.448], [4.358, 0.0, 5.448], [2.179, 7.684, 5.448], [4.358, 6.152, 5.448], [2.179, 1.532, 5.448], [8.687, 4.59, 7.611], [6.504, 3.065, 7.634], [4.329, 4.59, 7.611], [2.146, 3.065, 7.634], [2.199, 9.232, 7.635], [6.557, 9.232, 7.635], [0.017, 10.794, 7.639], [4.375, 10.794, 7.639], [6.553, 7.577, 9.732], [2.194, 7.577, 9.732], [8.646, 0.091, 9.789], [4.288, 0.091, 9.789], [0.037, 6.067, 9.823], [4.395, 6.067, 9.823], [6.488, 1.618, 9.882], [2.13, 1.618, 9.882], [8.489, 10.648, 11.778], [4.13, 10.648, 11.778], [6.308, 9.136, 11.84], [1.95, 9.135, 11.84], [6.83, 3.125, 12.113], [2.472, 3.125, 12.113], [0.226, 4.75, 12.146], [4.585, 4.75, 12.146], [3.346, 1.545, 13.958], [7.704, 1.545, 13.958], [3.815, 11.367, 14.27], [8.173, 11.367, 14.27], [6.15, 7.983, 14.25], [1.792, 7.983, 14.251], [8.478, 6.1, 14.538], [4.12, 6.1, 14.538], [5.963, 10.513, 15.375], [1.604, 10.513, 15.375], [1.338, 2.56, 15.478], [5.697, 2.56, 15.478], [3.764, 8.28, 16.722], [8.123, 8.28, 16.722], [8.009, 0.245, 16.888], [3.651, 0.245, 16.888], [7.997, 4.337, 16.997], [3.639, 4.337, 16.997], [5.89, 6.336, 17.765], [1.532, 6.336, 17.766], [1.568, 10.383, 17.862], [5.926, 10.383, 17.862], [5.861, 2.234, 18.103], [1.503, 2.234, 18.103], [1.438, 4.378, 19.238], [1.438, 0.092, 19.198], [1.479, 8.338, 19.161], [5.796, 4.378, 19.238], [5.796, 0.092, 19.198], [5.837, 8.338, 19.161], [8.022, 6.366, 20.346], [8.017, 2.25, 20.379], [8.032, 10.398, 20.354], [3.664, 6.366, 20.346], [3.659, 2.25, 20.379], [3.674, 10.398, 20.354], [1.526, 4.29, 21.629], [1.548, 0.149, 21.601], [1.541, 8.416, 21.587], [5.884, 4.29, 21.629], [5.907, 0.149, 21.601], [5.9, 8.416, 21.587], [1.418, 6.362, 22.783], [1.419, 2.216, 22.782], [1.435, 10.429, 22.877], [5.776, 6.362, 22.784], [5.777, 2.217, 22.782], [5.793, 10.429, 22.876], [8.024, 8.4, 24.078], [7.991, 4.289, 24.04], [8.027, 0.163, 24.079], [3.666, 8.4, 24.078], [3.633, 4.289, 24.04], [3.669, 0.163, 24.079], [1.477, 6.363, 25.172], [1.503, 2.191, 25.175], [1.572, 10.429, 25.302], [5.835, 6.363, 25.172], [5.861, 2.192, 25.175], [5.93, 10.43, 25.301]]}}, {"contact_face": "(10-10)", "contact_strains_percent": [4.7, -1.2], "area_angstrom2": 107.2, "formula": "Al24Ga75Sb52Y24", "electron_barrier_eV": 0.44, "hole_barrier_eV": 0.41, "interface_energy_J_per_m2": 0.64, "rough_electron_barriers_at_the_semiconductors_upper_and_lower_faces_from_the_field_in_its_middle_eV": [0.59, 0.29], "k_mesh": [4, 2, 1], "largest_force_eV_per_angstrom": 0.077, "relaxation_settled": true, "thickest_mixed_layer_angstrom": 0.0, "contact_atoms": 72, "contact_atoms_over_3.6_angstrom_from_the_semiconductors": 47, "structure_from_the_learned_potential": {"lattice_angstrom": [[0.0, 6.152, 0.0], [-17.433, 0.0, 0.0], [3.785, -1.368, 42.277]], "species": ["Ga", "Ga", "Ga", "Ga", "Ga", "Ga", "Y", "Y", "Y", "Y", "Y", "Y", "Ga", "Ga", "Ga", "Ga", "Ga", "Ga", "Ga", "Sb", "Ga", "Sb", "Ga", "Sb", "Sb", "Ga", "Sb", "Al", "Al", "Sb", "Al", "Sb", "Sb", "Al", "Ga", "Sb", "Sb", "Sb", "Ga", "Sb", "Ga", "Ga", "Sb", "Al", "Sb", "Al", "Sb", "Al", "Sb", "Al", "Ga", "Sb", "Ga", "Sb", "Ga", "Sb", "Ga", "Sb", "Sb", "Al", "Sb", "Al", "Sb", "Al", "Sb", "Al", "Ga", "Sb", "Ga", "Sb", "Ga", "Sb", "Ga", "Sb", "Sb", "Al", "Sb", "Al", "Sb", "Al", "Sb", "Al", "Ga", "Sb", "Ga", "Sb", "Ga", "Sb", "Ga", "Sb", "Al", "Sb", "Sb", "Al", "Sb", "Al", "Sb", "Al", "Ga", "Sb", "Sb", "Ga", "Sb", "Ga", "Ga", "Sb", "Sb", "Al", "Al", "Al", "Sb", "Sb", "Al", "Sb", "Sb", "Ga", "Sb", "Ga", "Sb", "Sb", "Ga", "Ga", "Ga", "Ga", "Ga", "Ga", "Ga", "Y", "Y", "Y", "Y", "Y", "Y", "Ga", "Ga", "Ga", "Ga", "Ga", "Ga", "Ga", "Ga", "Ga", "Ga", "Ga", "Ga", "Y", "Y", "Y", "Y", "Y", "Y", "Ga", "Ga", "Ga", "Ga", "Ga", "Ga", "Ga", "Ga", "Ga", "Ga", "Ga", "Ga", "Y", "Y", "Y", "Y", "Y", "Y", "Ga", "Ga", "Ga", "Ga", "Ga", "Ga"], "cartesian_positions_angstrom": [[-14.236, 3.374, -15.926], [-5.495, 0.335, -15.905], [-8.479, 3.371, -15.91], [-16.944, 0.419, -15.855], [-2.504, 3.469, -15.838], [-11.217, 0.396, -15.868], [-11.34, 3.552, -15.042], [-8.272, 0.388, -14.897], [-5.571, 3.585, -14.838], [-14.046, 0.346, -14.839], [-2.357, 0.248, -14.71], [-17.139, 3.327, -14.704], [-4.94, 0.814, -13.519], [-3.208, 2.899, -13.468], [-14.484, 3.874, -13.508], [-16.575, 5.963, -13.404], [-8.402, 3.733, -13.427], [-10.985, 0.438, -13.355], [-3.773, 5.068, -12.366], [-10.772, 2.826, -12.241], [-12.644, 5.084, -12.324], [-1.135, 2.049, -12.149], [-1.184, 5.332, -12.103], [-6.971, 1.777, -12.169], [-14.907, 1.645, -12.13], [-8.854, 5.86, -12.09], [-4.31, 4.466, -9.864], [-15.307, 3.075, -9.872], [-6.589, 3.104, -9.822], [-0.046, 4.653, -9.76], [-2.09, 2.964, -9.742], [-13.132, 4.629, -9.742], [-8.705, 4.749, -9.682], [-10.892, 3.242, -9.615], [-4.353, 6.085, -7.684], [-6.487, 1.556, -7.652], [-15.285, 1.585, -7.653], [-10.892, 1.519, -7.616], [-17.416, 6.169, -7.594], [-2.185, 1.454, -7.592], [-13.122, 0.057, -7.6], [-8.668, 0.096, -7.526], [-13.075, 4.62, -5.448], [-15.254, 3.076, -5.448], [-8.716, 4.62, -5.448], [-10.896, 3.076, -5.448], [-4.358, 4.62, -5.448], [-6.537, 3.076, -5.448], [0.0, 4.62, -5.448], [-2.179, 3.076, -5.448], [-13.075, 0.0, -3.269], [-15.254, 1.532, -3.269], [-8.716, 0.0, -3.269], [-10.896, 1.532, -3.269], [-4.358, 0.0, -3.269], [-6.537, 1.532, -3.269], [0.0, 0.0, -3.269], [-2.179, 1.532, -3.269], [-13.075, 4.62, -1.09], [-15.254, 3.076, -1.09], [-8.716, 4.62, -1.09], [-10.896, 3.076, -1.09], [-4.358, 4.62, -1.09], [-6.537, 3.076, -1.09], [0.0, 4.62, -1.09], [-2.179, 3.076, -1.09], [-13.075, 0.0, 1.09], [-15.254, 1.532, 1.09], [-8.716, 0.0, 1.09], [-10.896, 1.532, 1.09], [-4.358, 0.0, 1.09], [-6.537, 1.532, 1.09], [0.0, 0.0, 1.09], [-2.179, 1.532, 1.09], [-13.075, 4.62, 3.269], [-15.254, 3.076, 3.269], [-8.716, 4.62, 3.269], [-10.896, 3.076, 3.269], [-4.358, 4.62, 3.269], [-6.537, 3.076, 3.269], [0.0, 4.62, 3.269], [-2.179, 3.076, 3.269], [-13.075, 0.0, 5.448], [-15.254, 1.532, 5.448], [-8.716, 0.0, 5.448], [-10.896, 1.532, 5.448], [-4.358, 0.0, 5.448], [-6.537, 1.532, 5.448], [0.0, 0.0, 5.448], [-2.179, 1.532, 5.448], [-6.548, 3.1, 7.599], [-0.008, 4.593, 7.61], [-8.738, 4.602, 7.628], [-15.235, 3.081, 7.62], [-4.361, 4.635, 7.635], [-2.199, 3.076, 7.627], [-13.051, 4.606, 7.632], [-10.896, 3.032, 7.655], [-17.438, 0.041, 9.728], [-6.597, 1.538, 9.747], [-15.233, 1.472, 9.753], [-4.403, 0.065, 9.791], [-2.184, 1.559, 9.831], [-8.713, 6.086, 9.842], [-13.053, 6.1, 9.852], [-10.87, 1.491, 9.851], [-4.434, 4.571, 11.879], [-15.364, 3.033, 11.874], [-6.665, 3.074, 11.9], [-2.124, 3.221, 11.924], [-17.373, 4.748, 11.923], [-13.075, 4.441, 11.964], [-10.764, 3.094, 11.987], [-8.702, 4.768, 12.135], [-6.719, 1.547, 14.158], [-4.796, 5.53, 14.288], [-16.119, 1.962, 14.288], [-16.146, 5.35, 14.302], [-2.355, 2.408, 14.434], [-10.316, 2.05, 14.414], [-13.545, 5.239, 14.422], [-8.764, 5.831, 14.947], [-2.74, 0.045, 15.5], [-6.258, 3.836, 15.521], [-13.842, 1.341, 15.431], [-0.531, 4.101, 15.571], [-12.193, 3.421, 15.657], [-11.608, 0.26, 16.751], [-14.922, 3.767, 16.807], [-0.192, 0.703, 16.85], [-8.976, 3.49, 16.876], [-5.965, 0.376, 16.922], [-3.177, 3.685, 17.043], [-8.816, 0.492, 17.809], [-14.739, 0.543, 17.795], [-3.075, 0.569, 17.958], [-6.047, 3.526, 17.979], [-0.293, 3.583, 18.023], [-11.766, 3.616, 18.066], [-7.558, 5.026, 19.193], [-4.6, 1.991, 19.217], [-13.264, 5.232, 19.14], [-10.434, 1.848, 19.15], [-1.607, 5.249, 19.236], [-16.033, 2.19, 19.158], [-10.361, 5.094, 20.377], [-7.468, 1.997, 20.354], [-16.169, 5.218, 20.33], [-13.262, 2.071, 20.384], [-4.554, 5.133, 20.371], [-1.636, 2.096, 20.376], [-7.346, 5.246, 21.586], [-4.441, 2.191, 21.611], [-13.316, 5.116, 21.562], [-10.307, 2.098, 21.568], [-1.597, 5.201, 21.629], [-16.221, 2.021, 21.58], [-9.041, 0.38, 22.735], [-6.15, 3.474, 22.734], [-14.651, 0.598, 22.777], [-11.849, 3.576, 22.725], [-3.177, 0.472, 22.765], [-0.146, 3.649, 22.77], [-11.828, 0.51, 23.981], [-8.93, 3.616, 23.975], [-0.184, 0.568, 23.972], [-14.708, 3.591, 24.013], [-6.006, 0.563, 23.953], [-3.083, 3.656, 23.971], [-8.868, 0.58, 25.123], [-5.899, 3.76, 25.113], [-14.803, 0.436, 25.198], [-11.848, 3.583, 25.134], [-2.984, 0.702, 25.155], [-0.142, 3.655, 25.187]]}, "structure_relaxed_in_r2scan": {"lattice_angstrom": [[0.0, 6.152, 0.0], [-17.433, 0.0, 0.0], [3.775, -1.462, 42.269]], "species": ["Ga", "Ga", "Ga", "Ga", "Ga", "Ga", "Y", "Y", "Y", "Y", "Y", "Y", "Ga", "Ga", "Ga", "Ga", "Ga", "Ga", "Ga", "Sb", "Ga", "Sb", "Ga", "Sb", "Sb", "Ga", "Sb", "Al", "Al", "Sb", "Al", "Sb", "Sb", "Al", "Ga", "Sb", "Sb", "Sb", "Ga", "Sb", "Ga", "Ga", "Sb", "Al", "Sb", "Al", "Sb", "Al", "Sb", "Al", "Ga", "Sb", "Ga", "Sb", "Ga", "Sb", "Ga", "Sb", "Sb", "Al", "Sb", "Al", "Sb", "Al", "Sb", "Al", "Ga", "Sb", "Ga", "Sb", "Ga", "Sb", "Ga", "Sb", "Sb", "Al", "Sb", "Al", "Sb", "Al", "Sb", "Al", "Ga", "Sb", "Ga", "Sb", "Ga", "Sb", "Ga", "Sb", "Al", "Sb", "Sb", "Al", "Sb", "Al", "Sb", "Al", "Ga", "Sb", "Sb", "Ga", "Sb", "Ga", "Ga", "Sb", "Sb", "Al", "Al", "Al", "Sb", "Sb", "Al", "Sb", "Sb", "Ga", "Sb", "Ga", "Sb", "Sb", "Ga", "Ga", "Ga", "Ga", "Ga", "Ga", "Ga", "Y", "Y", "Y", "Y", "Y", "Y", "Ga", "Ga", "Ga", "Ga", "Ga", "Ga", "Ga", "Ga", "Ga", "Ga", "Ga", "Ga", "Y", "Y", "Y", "Y", "Y", "Y", "Ga", "Ga", "Ga", "Ga", "Ga", "Ga", "Ga", "Ga", "Ga", "Ga", "Ga", "Ga", "Y", "Y", "Y", "Y", "Y", "Y", "Ga", "Ga", "Ga", "Ga", "Ga", "Ga"], "cartesian_positions_angstrom": [[-14.205, 3.506, -15.912], [-5.489, 0.388, -15.897], [-8.422, 3.495, -15.897], [-16.97, 0.468, -15.879], [-2.507, 3.53, -15.789], [-11.175, 0.518, -15.866], [-11.318, 3.635, -15.019], [-8.269, 0.462, -14.904], [-5.566, 3.659, -14.827], [-14.053, 0.416, -14.877], [-2.356, 0.337, -14.753], [-17.122, 3.407, -14.698], [-4.965, 0.805, -13.492], [-3.283, 2.869, -13.395], [-14.506, 3.97, -13.45], [-16.632, 6.092, -13.408], [-8.416, 3.666, -13.399], [-10.935, 0.38, -13.335], [-3.782, 5.09, -12.365], [-10.835, 2.801, -12.255], [-12.717, 5.24, -12.286], [-1.136, 2.033, -12.145], [-1.161, 5.102, -12.212], [-6.978, 1.758, -12.126], [-14.878, 1.667, -12.147], [-8.749, 5.797, -12.109], [-4.308, 4.46, -9.85], [-15.318, 3.072, -9.871], [-6.59, 3.092, -9.792], [-0.054, 4.662, -9.782], [-2.073, 2.957, -9.726], [-13.132, 4.628, -9.731], [-8.713, 4.731, -9.689], [-10.894, 3.217, -9.628], [-4.352, 6.071, -7.682], [-6.49, 1.535, -7.634], [-15.285, 1.579, -7.648], [-10.895, 1.511, -7.612], [-17.417, 6.16, -7.599], [-2.189, 1.444, -7.583], [-13.124, 0.052, -7.598], [-8.676, 0.079, -7.537], [-13.075, 4.62, -5.448], [-15.254, 3.076, -5.448], [-8.716, 4.62, -5.448], [-10.896, 3.076, -5.448], [-4.358, 4.62, -5.448], [-6.537, 3.076, -5.448], [0.0, 4.62, -5.448], [-2.179, 3.076, -5.448], [-13.075, 0.0, -3.269], [-15.254, 1.532, -3.269], [-8.716, 0.0, -3.269], [-10.896, 1.532, -3.269], [-4.358, 0.0, -3.269], [-6.537, 1.532, -3.269], [0.0, 0.0, -3.269], [-2.179, 1.532, -3.269], [-13.075, 4.62, -1.09], [-15.254, 3.076, -1.09], [-8.716, 4.62, -1.09], [-10.896, 3.076, -1.09], [-4.358, 4.62, -1.09], [-6.537, 3.076, -1.09], [0.0, 4.62, -1.09], [-2.179, 3.076, -1.09], [-13.075, 0.0, 1.09], [-15.254, 1.532, 1.09], [-8.716, 0.0, 1.09], [-10.896, 1.532, 1.09], [-4.358, 0.0, 1.09], [-6.537, 1.532, 1.09], [0.0, 0.0, 1.09], [-2.179, 1.532, 1.09], [-13.075, 4.62, 3.269], [-15.254, 3.076, 3.269], [-8.716, 4.62, 3.269], [-10.896, 3.076, 3.269], [-4.358, 4.62, 3.269], [-6.537, 3.076, 3.269], [0.0, 4.62, 3.269], [-2.179, 3.076, 3.269], [-13.075, 0.0, 5.448], [-15.254, 1.532, 5.448], [-8.716, 0.0, 5.448], [-10.896, 1.532, 5.448], [-4.358, 0.0, 5.448], [-6.537, 1.532, 5.448], [0.0, 0.0, 5.448], [-2.179, 1.532, 5.448], [-6.543, 3.1, 7.607], [-0.006, 4.608, 7.611], [-8.732, 4.609, 7.622], [-15.231, 3.095, 7.616], [-4.359, 4.645, 7.632], [-2.196, 3.085, 7.629], [-13.05, 4.623, 7.628], [-10.895, 3.046, 7.649], [-17.424, 0.063, 9.72], [-6.593, 1.528, 9.747], [-15.222, 1.493, 9.746], [-4.391, 0.067, 9.792], [-2.176, 1.564, 9.826], [-8.714, 6.094, 9.832], [-13.047, 6.122, 9.835], [-10.867, 1.504, 9.841], [-4.42, 4.554, 11.86], [-15.362, 3.074, 11.847], [-6.65, 3.061, 11.906], [-2.103, 3.21, 11.935], [-17.368, 4.787, 11.923], [-13.074, 4.484, 11.946], [-10.782, 3.099, 11.986], [-8.7, 4.76, 12.126], [-6.64, 1.51, 14.152], [-4.768, 5.459, 14.304], [-16.108, 2.019, 14.27], [-16.153, 5.372, 14.321], [-2.357, 2.375, 14.454], [-10.364, 2.001, 14.388], [-13.54, 5.291, 14.413], [-8.692, 5.806, 14.885], [-2.656, -0.04, 15.424], [-6.308, 3.847, 15.481], [-13.776, 1.431, 15.355], [-0.522, 4.087, 15.564], [-12.177, 3.483, 15.597], [-11.61, 0.287, 16.772], [-14.909, 3.768, 16.803], [-0.17, 0.72, 16.833], [-8.993, 3.492, 16.844], [-5.967, 0.406, 16.925], [-3.192, 3.699, 17.039], [-8.84, 0.494, 17.837], [-14.732, 0.562, 17.774], [-3.079, 0.566, 17.933], [-6.075, 3.558, 17.963], [-0.266, 3.628, 18.02], [-11.763, 3.64, 18.036], [-7.498, 5.117, 19.195], [-4.573, 2.055, 19.188], [-13.275, 5.226, 19.123], [-10.412, 1.923, 19.137], [-1.604, 5.258, 19.227], [-16.094, 2.136, 19.147], [-10.369, 5.128, 20.362], [-7.488, 2.038, 20.344], [-16.17, 5.208, 20.361], [-13.274, 2.074, 20.365], [-4.56, 5.146, 20.334], [-1.638, 2.106, 20.358], [-7.487, 5.113, 21.6], [-4.584, 2.05, 21.598], [-13.298, 5.143, 21.566], [-10.392, 2.031, 21.58], [-1.658, 5.164, 21.625], [-16.164, 2.101, 21.59], [-8.908, 0.533, 22.736], [-5.997, 3.619, 22.727], [-14.724, 0.543, 22.765], [-11.831, 3.605, 22.712], [-3.088, 0.578, 22.74], [-0.156, 3.663, 22.762], [-11.837, 0.502, 23.977], [-8.93, 3.6, 23.978], [-0.197, 0.557, 23.978], [-14.721, 3.578, 24.003], [-6.006, 0.54, 23.969], [-3.094, 3.624, 23.966], [-8.942, 0.516, 25.143], [-5.978, 3.668, 25.118], [-14.777, 0.477, 25.199], [-11.853, 3.573, 25.119], [-3.037, 0.601, 25.155], [-0.182, 3.585, 25.184]]}}], "notes_on_the_results": {"notes": ["the search could add or remove atoms at the chemical potentials given, as if from a reservoir, and the interface energy includes what that gained; had the two crystals been their only source, with pure elements left over or the alloy's proportions shifted, the same cells would give 0.74 J/m², or less if those elements reacted in turn"]}, "run_times": ["structure search with the learned potential PET-MAD, 4 runs (173 to 175 atoms): 522 to 1,161 s each on 16 vCPUs (AMD EPYC, Intel Xeon).", "r²SCAN relaxation in our DFT code, 3 runs (173 to 175 atoms): 286 to 1,381 s each on 60 vCPUs (Intel Xeon).", "r²SCAN single point in our DFT code (173 atoms): 310 s on 60 vCPUs (AMD EPYC).", "r²SCAN single point in our DFT code, 2 runs (174 to 175 atoms): 132 to 434 s each on 60 vCPUs (Intel Xeon)."]}